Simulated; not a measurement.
{"formula": "Sr2YNpO6", "space_group": "P2_1/c", "property": "magnetic ordering temperature, exchange couplings and magnons", "method": {"name": "r²SCAN+U (U = 1 eV on Np) fit to collinear orders' energies, with a classical Monte Carlo", "program": "The DFT code and UppASD 6.0.2", "known_error": "Our tests had too few crystals with such spins to give its error."}, "notes": ["These values belong to the calculated collinear order, which may well not be the real one, and another order would have others.", "The couplings are from the energies of collinear orders, with the relaxed crystal held. 17 runs were made, in cells of up to 40 atoms. The k-meshes have 16 to 36 points.", "The Curie–Weiss temperature is much rougher than an ordering temperature, and can have the wrong sign where couplings compete.", "With the same couplings, quantum spins S would have mean-field and Curie–Weiss temperatures (S + 1)/S times as large as these classical ones.", "With a U the couplings and magnons may still be too strong. Classical spins order too low, which can hide that in the temperature.", "The remaining notes are on the crystal's structure and ground state.", "The ground state's moments on neptunium are the spins alone, without the orbital moments that spin–orbit coupling brings. The real moments on neptunium, and their order, may be quite different, or they may vanish.", "With spin–orbit coupling a gap in r²SCAN+U is usually too narrow, so it needn't be nearer the real one than the gap without.", "r²SCAN+U can choose the wrong magnetic order, or give one to a crystal that really has none."], "caution": "Some of these results are doubtful; see the notes after them.", "structure": {"cell": {"a": 5.953, "b": 6.058, "c": 10.323, "beta": 124.96}, "sites": [["Sr", "4e", 0.2592, 0.044, 0.7493], ["Y", "2a", 0, 0, 0], ["Np", "2d", 0.5, 0, 0.5], ["O", "4e", 0.1567, 0.0374, 0.2566], ["O", "4e", 0.258, 0.6955, 0.0488], ["O", "4e", 0.3572, 0.2112, 0.0545]], "relaxed_in": "r²SCAN+U (U = 1 eV on Np)", "starting_structure": "a calculated one from the Alexandria database"}, "values": {"neel_temperature_K": null}, "ground_state": {"method": "r²SCAN+U", "program": "dft", "energy_above_hull_meV_per_atom": 0, "magnetic_order": "antiferromagnetic", "kind_of_order_is_decided_in_this_method": false}, "notes_on_the_results": {"notes": ["Because of the f moments of Np, none of the figures below is given as a value.", "They are fitted to E = −Σ J e·e over pairs of unit vectors, so a positive J favours parallel spins. There are 6 couplings, out to 8.5 Å, which take in those of longer bonds. The fit has no separate term for one bond within that reach, at 8.49 Å, so its coupling is either missing or taken in by others. The fit misses the energies by 0.00 meV per spin, where those energies span 0.60 meV per spin. The spins are Np 2.0 μB, by the orders' net moments. Spin–orbit coupling is left out, and the functional describes the f moments of Np badly, so what follows may be far from the truth.", "The chief couplings in meV, each with the first atom's number of such neighbours and how their spins lie: Np–Np +0.02 (2 at 5.95 Å, opposed), +0.04 (4 at 5.98 Å, parallel), −0.01 (4 at 6.00 Å, opposed), +0.01 (2 at 6.06 Å, parallel), −0.10 (2 at 8.46 Å, opposed), −0.14 (2 at 8.49 Å, opposed).", "All of one atom's couplings add up to: Np +0.66 meV. In such a sum each counts as positive where it favours this order. In the model, parallel spins lie 0.47 meV per spin above this order, with the structure held.", "In the model this order is stable against every small turn, so no spiral, canting or other order lies lower.", "In a classical Monte Carlo (UppASD) it orders at 2.0 K, against 2.5 K in mean field. The order's stiffness depends on distant couplings, which stand in for all longer ones, so the Monte Carlo's figure is rough. The Curie–Weiss temperature is −1.1 K for these classical spins.", "Magnons, by UppASD's linear spin-wave theory without anisotropy: their band is 0.80 meV wide, and long waves travel at 0.45 km/s in the fastest direction and 0.33 in the slowest. But the long waves depend too much on distant couplings for that to be given as a value.", "The remaining notes are on the crystal's structure and ground state.", "The magnetic order is undecided, since the lowest states are too close to rank with confidence.", "The gap depends on the order: in r²SCAN+U and on the same k-points, another state, with a net moment of 2.0 μB per formula unit, has a gap that is 0.15 eV narrower.", "The ground state's band edges weren't searched for again with spin–orbit coupling, so its gap with that may be too wide."]}, "run_times": {"this_property": ["r²SCAN+U single point, 16 runs (spin-polarised): from 19 s (20 atoms, 36 k-points) to 69 s (40 atoms, 16 k-points) on 16 vCPUs, summing to 12 min.", "r²SCAN+U single point (20 atoms, 36 k-points, spin-polarised): 57 s on 4 vCPUs (Intel Xeon).", "UppASD, classical Heisenberg Monte Carlo temperature scan with the model's ground state and spin waves (4 spins and 32 couplings per cell, supercells of some thousands of spins): 22 s on 16 vCPUs (AMD EPYC).", "Together these used 3.3 vCPU-hours."]}}